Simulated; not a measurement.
{"formula": "La2Mn3Cu9P7", "space_group": "P-6", "property": "surface energy and work function", "of": {"face": "(1 0 -1 0)", "terminations": ["CuP, with Cu at 0.34 Å and La at 0.70 Å beneath it as cut", "Cu, with P at 0.12 Å beneath it as cut"]}, "method": {"name": "r²SCAN on a slab", "program": "dft", "known_error": "In our r²SCAN tests on four faces of Fe and Ni, work functions were 0.25 to 1.0 eV too low, and Fe's mean surface energy matched measurement; other magnets' are untested."}, "notes": ["The slab was started in the crystal's magnetic order, and no other was tried at the face.", "The surface stress is rough: in our test on one face of a metal, it went from 0.8 to 1.9 N/m with the mesh and the thickness.", "The moments are sizes, for each element's outermost atoms, however deep those lie. Each is within a sphere whose radius is about 0.4 of its atom's shortest bond, so a change in that bond at the face changes the value by that alone.", "The cut breaks 18.7 La–Cu (3.21 to 3.37 Å), 10.7 Cu–Cu (2.89 to 2.90 Å), 10.7 Cu–P (2.43 to 2.45 Å) and 10.7 La–P (3.00 to 3.03 Å) bonds per nm², for the two new faces together.", "The slab's two sides differ, so its energy and stress are their means, and any pair of numbers is in the order of the terminations.", "The slab is bare and stoichiometric. A learned potential (PET-OMat) chose its cut and starting positions, from which r²SCAN relaxed it, with its middle held. A reconstruction may have been missed, and no other thickness was tried.", "The remaining notes are on the crystal's structure and ground state.", "r²SCAN can give a metal moments that are too large, or that the real one lacks, and can choose the wrong order."], "caution": "The crystal's structure or ground state is in some doubt; see the notes after the results.", "structure": {"cell": {"a": 9.596, "c": 3.894}, "sites": [["La", "1a", 0, 0, 0], ["La", "1d", "1/3", "2/3", 0.5], ["Mn", "3j", 0.4497, 0.212, 0], ["Cu", "3j", 0.0888, 0.7098, 0], ["Cu", "3k", 0.0345, 0.2811, 0.5], ["Cu", "3k", 0.5078, 0.4532, 0.5], ["P", "1f", "2/3", "1/3", 0.5], ["P", "3j", 0.076, 0.4464, 0], ["P", "3k", 0.2517, 0.2195, 0.5]], "relaxed_in": "r²SCAN", "starting_structure": "a measured one from the Crystallography Open Database", "slab": {"atoms": 42, "thickness_A": 16.6, "surface_cell": {"a": 3.89, "b": 9.6, "gamma": 90.0}}}, "values": {"mean_surface_energy_J_per_m2": 1.13, "work_function_eV": [3.8, 3.63], "mean_tensile_surface_stress_averaged_over_directions_N_per_m": 1.5, "outer_atoms_move_out_from_slab_middle_A": [{"Cu": -0.26, "P": 0.02}, {"Cu": -0.24}], "moment_within_spheres_of_topmost_atoms_μB": [{"Mn": 4.01}, {"Mn": 3.82}], "their_moment_within_spheres_in_the_crystal_μB": [{"Mn": 3.95}, {"Mn": 3.88}]}, "ground_state": {"method": "r²SCAN", "program": "dft", "energy_above_hull_meV_per_atom": 0, "magnetic_order": "ferrimagnetic", "kind_of_order_is_decided_in_this_method": false}, "notes_on_the_results": {"notes": ["Another cut of this face gives 1.12 J/m², as the mean of its two sides.", "The remaining notes are on the crystal's structure and ground state.", "The magnetic order is undecided, since the lowest states are too close to rank with confidence.", "A non-collinear magnetic order, of which none was calculated, is likely to be lower.", "In its magnetic order, a distortion shifts atoms by up to 0.03 Å, which is averaged out in the structure that is given."]}, "run_times": {"this_property": ["The learned potential PET-OMat, first guess at the structure, which DFT may not use (21 atoms): 7 s on 4 vCPUs (Intel Xeon).", "The learned potential PET-OMat, screening and relaxations of candidate slabs, 4 runs: from 65 s (at most 96 atoms, 1 face) to 3.8 min (at most 96 atoms, 8 faces) on 16 vCPUs (AMD EPYC), summing to 9.2 min.", "r²SCAN relaxation in a fixed cell, 5 runs (spin-polarised, cell with vacuum): from 2.3 min (42 atoms, 40 k-points, 5 steps) to 10 min (105 atoms, 12 k-points, 6 steps) on 16 vCPUs, summing to 32 min.", "r²SCAN single point (105 atoms, 30 k-points, spin-polarised, cell with vacuum): 11 min on 32 vCPUs (AMD EPYC).", "r²SCAN single point, 7 runs (spin-polarised): from 3.1 min (21 atoms, 672 k-points) to 4.9 min (42 atoms, 84 k-points, cell with vacuum) on 16 vCPUs, summing to 28 min.", "Together these used 25 vCPU-hours.", "These runs were for 5 cuts of its faces together."]}}